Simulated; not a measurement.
{"formula": "Ti3AsTe3", "space_group": "P6_3/m", "property": "magnetic moments under pressure", "method": {"name": "r²SCAN+rVV10, from cells of slightly less and more volume with the shape and atoms relaxed, at 0 K", "program": "dft", "known_error": "In our tests of r²SCAN on three strongly magnetic metals, the net moment's fall with pressure was within 12% of the measured one in two of them, but three times too small in YFe₂, and in 29 crystals whose d ln m/d ln V was 1 or more, another meta-GGA found no magnetic order in half, and typically differed by a factor of two in the rest."}, "notes": ["The values leave out spin–orbit coupling."], "caution": "The crystal's structure or ground state is in some doubt; see the notes after the results.", "structure": {"cell": {"a": 10.418, "c": 3.71}, "sites": [["Ti", "6h", 0.5037, 0.1448, 0.25], ["As", "2c", "1/3", "2/3", 0.25], ["Te", "6h", 0.3427, 0.2991, 0.25]], "relaxed_in": "r²SCAN+rVV10", "starting_structure": "a guess, made by putting other elements into another crystal's structure, and relaxing or resizing it with learned potentials"}, "values": {"log_moment_slope_with_log_volume": 0.78, "hydrostatic_bulk_modulus_GPa": 52.2}, "ground_state": {"method": "r²SCAN+rVV10", "program": "dft", "energy_above_hull_meV_per_atom": 1, "magnetic_order": "ferromagnetic", "kind_of_order_is_decided_in_this_method": false}, "notes_on_the_results": {"notes": ["With 2% less and more volume (steps of 0.02 in ln V), and the shape and atoms relaxed, in the same magnetic order, the pressure changes by +1.08 and −1.00 GPa, which is a bulk modulus of 52.2 GPa. Each 1% of volume changes a by 0.36% and c by 0.28%.", "The integral of the spin density's size, which is 0.27 μB per atom, changes by −1.86% when squeezed and by +1.25% when stretched, so d ln m/d ln V is 0.78. The net moment changes by −0.027 and +0.026 μB per formula unit.", "The remaining notes are on the crystal's structure and ground state.", "The magnetic order is undecided, since the lowest states are too close to rank with confidence. DFT often gives a metal weak moments that the real one lacks, so this one's may not be real.", "In its magnetic order, a distortion strains the crystal by up to 0.5% and shifts atoms by up to 0.03 Å, which is averaged out in the structure that is given."]}, "run_times": {"this_property": ["r²SCAN+rVV10 relaxation in a fixed cell, 7 runs (14 atoms, 270 k-points, spin-polarised): from 59 s (3 steps) to 3.9 min (5 steps) on 16 vCPUs, summing to 15 min."]}}